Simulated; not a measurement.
{"material": "Ta₂Ni on ZnSe(110)", "family": "metallic compounds on III–V and II–VI semiconductors", "design": {"semiconductor": "ZnSe", "face": "(110)", "contact": "Ta2Ni"}, "name": "Ta₂Ni on ZnSe(110)", "semiconductor": "ZnSe", "semiconductor_face": "(110)", "contact": "Ta2Ni", "contact_structure": "relaxed from COD 1524530", "contact_space_group": "I4/mcm", "spin": "none, so any magnetic order is left out", "terminating_element": null, "segregated_element": null, "method": "Periodic cells of alternating semiconductor and contact, each with two interfaces and its own orientation of the contact, which takes the strain. The learned potential PET-MAD chose each cell's endings and arrangement. Our DFT code then relaxed all but the semiconductor's middle in r²SCAN (PAW, 480 eV). A barrier joins r²SCAN's Fermi level to the bulk's HSE06 band edges through the electrostatic potential in that middle, with spin–orbit coupling in the valence edge. It and the interface energy are means of the cell's two interfaces. The interface energy is against the bulk semiconductor and the strained contact, whose strain energy is the learned potential's, at the chemical potentials given, and against the pure element for any added atoms. A relaxation has settled once its forces are under 0.12 eV/Å and the next step promises under 0.03 eV, or once they are under 0.35 eV/Å and two steps have gained under 0.03 eV.", "check_against_measurements": {"summary": "This method failed its comparison with measurements on such contacts. Against 47 published barriers of cleanly laid contacts on III–V crystals, nearly all pure metals and two on an antimony-covered face, it was 0.30 eV off (root mean square), and 0.19 eV too low on average. The difference between two contacts on one crystal was 0.22 eV off, which is worse than the 0.17 eV of predicting none, though the difference between two semiconductors under one metal did beat that. These compounds, the ordered alloys and interface energies are unchecked. So these values are this method's, and aren't known to be a real contact's.", "properties": {}}, "notes": ["with one cell, the barrier is that of the arrangement found, and another search could give a different one", "every interface is clean and at 0 K; the search lets the outer 3 to 4 Å of each crystal mix, which for a reactive metal can take up most or all of the contact, as that may be only 11 Å thick", "the search is short and can miss the lowest arrangement, and the barriers have no image lowering or band bending", "the k-mesh is shifted to leave out the zone's centre, so states at a band's very edge aren't sampled; a negative barrier means that the Fermi level lies in the band, and its size is rough", "VASP supplied the band edges' small steps from the k-mesh to the true extrema, and the spin–orbit shift", "the comparison with measurements above has no II–VI crystal; in a separate one, electron barriers on ZnS, ZnTe and CdTe were nearly 0.4 eV too low"], "caution": "Some of these results are doubtful; see the notes after them.", "electron_barrier_eV": 0.82, "hole_barrier_eV": 1.47, "hse06_band_gap_eV": 2.29, "interface_energy_J_per_m2": 1.02, "values_are": "means over the cells", "cells_without_a_result": 0, "barrier_standard_error_eV": 0.14, "barrier_standard_error_is": "from the 0.14 eV by which such a contact's cells usually scatter", "chemical_potentials_against_the_elements_eV": {"Zn": -0.85, "Se": -0.85, "Ta": -0.19, "Ni": -0.38}, "cells": [{"contact_face": "(100)", "contact_strains_percent": [5.8, -4.5], "area_angstrom2": 90.8, "formula": "Ni24Se54Ta48Zn46", "electron_barrier_eV": 0.82, "hole_barrier_eV": 1.47, "interface_energy_J_per_m2": 1.02, "depth_of_the_deepest_atom_whose_bonding_differs_from_the_bulks_angstrom": 4.3, "k_mesh": [4, 2, 1], "largest_force_eV_per_angstrom": 0.079, "relaxation_settled": true, "thickest_mixed_layer_angstrom": 0.0, "contact_atoms": 72, "contact_atoms_over_3.6_angstrom_from_the_semiconductors": 42, "structure_from_the_learned_potential": {"lattice_angstrom": [[8.015, 0.0, 0.0], [0.0, 11.334, 0.0], [1.563, -5.44, 37.546]], "species": ["Ni", "Ni", "Ni", "Ni", "Ni", "Ni", "Ta", "Ta", "Ta", "Ta", "Ta", "Ta", "Ta", "Ta", "Ta", "Ta", "Ta", "Ta", "Ni", "Ni", "Ni", "Ni", "Ni", "Ni", "Se", "Se", "Zn", "Se", "Zn", "Se", "Se", "Se", "Se", "Se", "Se", "Zn", "Zn", "Zn", "Zn", "Zn", "Zn", "Zn", "Zn", "Se", "Se", "Se", "Se", "Se", "Se", "Se", "Se", "Zn", "Zn", "Zn", "Zn", "Se", "Se", "Se", "Se", "Zn", "Zn", "Zn", "Zn", "Se", "Se", "Se", "Se", "Zn", "Zn", "Zn", "Zn", "Se", "Se", "Se", "Se", "Zn", "Zn", "Zn", "Zn", "Se", "Se", "Se", "Se", "Zn", "Zn", "Zn", "Zn", "Se", "Se", "Se", "Se", "Zn", "Zn", "Zn", "Zn", "Se", "Se", "Se", "Se", "Zn", "Zn", "Zn", "Zn", "Se", "Se", "Zn", "Zn", "Se", "Se", "Zn", "Zn", "Zn", "Zn", "Se", "Zn", "Se", "Se", "Se", "Se", "Zn", "Se", "Se", "Se", "Se", "Ta", "Ta", "Ta", "Ta", "Ta", "Ta", "Ta", "Ta", "Ta", "Ta", "Ta", "Ta", "Ni", "Ni", "Ni", "Ni", "Ni", "Ni", "Ta", "Ta", "Ta", "Ta", "Ta", "Ta", "Ta", "Ta", "Ta", "Ta", "Ta", "Ta", "Ni", "Ni", "Ni", "Ni", "Ni", "Ni", "Ta", "Ta", "Ta", "Ta", "Ta", "Ta", "Ta", "Ta", "Ta", "Ta", "Ta", "Ta"], "cartesian_positions_angstrom": [[7.147, 8.278, -16.318], [3.171, 2.611, -16.314], [4.525, 0.721, -16.302], [0.481, 6.373, -16.305], [1.826, 4.494, -16.293], [5.838, 10.171, -16.273], [3.309, 9.803, -15.455], [3.004, 6.738, -15.426], [0.335, 10.547, -15.413], [5.692, 2.963, -15.327], [5.988, 6.038, -15.264], [0.652, 2.251, -15.269], [0.556, 7.912, -14.344], [3.065, 1.074, -14.324], [3.322, 4.069, -14.238], [5.699, 8.687, -14.223], [5.976, 0.339, -14.19], [0.332, 4.851, -14.163], [1.847, 10.124, -13.359], [3.324, 8.349, -13.353], [0.507, 0.665, -13.304], [4.396, 6.268, -13.188], [5.847, 4.417, -13.178], [7.068, 2.46, -13.17], [2.071, 6.41, -12.912], [7.586, 9.888, -12.626], [6.674, 6.711, -12.538], [4.059, 10.514, -12.548], [1.63, 2.674, -12.468], [4.068, 4.128, -11.745], [7.741, 4.25, -11.682], [6.013, 1.489, -10.26], [1.957, 1.452, -10.173], [6.02, 7.109, -10.075], [1.998, 7.22, -9.95], [4.036, 11.474, -10.004], [3.943, 5.801, -9.838], [7.937, 0.202, -9.769], [0.061, 5.86, -9.635], [5.985, 2.743, -8.107], [2.016, 2.808, -8.047], [6.007, 8.527, -8.03], [2.044, 8.52, -7.969], [4.018, 9.969, -8.078], [0.01, 9.915, -8.017], [4.017, 4.212, -7.989], [7.998, 4.167, -7.938], [6.011, 7.084, -6.011], [6.011, 1.417, -6.011], [2.004, 7.084, -6.011], [2.004, 1.417, -6.011], [0.0, 0.0, -6.011], [0.0, 5.667, -6.011], [4.007, 0.0, -6.011], [4.007, 5.667, -6.011], [0.0, 9.918, -4.007], [0.0, 4.25, -4.007], [4.007, 9.918, -4.007], [4.007, 4.25, -4.007], [2.004, 2.834, -4.007], [2.004, 8.501, -4.007], [6.011, 2.834, -4.007], [6.011, 8.501, -4.007], [2.004, 1.417, -2.004], [2.004, 7.084, -2.004], [6.011, 1.417, -2.004], [6.011, 7.084, -2.004], [4.007, 5.667, -2.004], [4.007, 0.0, -2.004], [0.0, 5.667, -2.004], [0.0, 0.0, -2.004], [4.007, 4.25, 0.0], [4.007, 9.918, 0.0], [0.0, 4.25, 0.0], [0.0, 9.918, 0.0], [6.011, 8.501, 0.0], [6.011, 2.834, 0.0], [2.004, 8.501, 0.0], [2.004, 2.834, 0.0], [6.011, 7.084, 2.004], [6.011, 1.417, 2.004], [2.004, 7.084, 2.004], [2.004, 1.417, 2.004], [0.0, 0.0, 2.004], [0.0, 5.667, 2.004], [4.007, 0.0, 2.004], [4.007, 5.667, 2.004], [0.0, 9.918, 4.007], [0.0, 4.25, 4.007], [4.007, 9.918, 4.007], [4.007, 4.25, 4.007], [2.004, 2.834, 4.007], [2.004, 8.501, 4.007], [6.011, 2.834, 4.007], [6.011, 8.501, 4.007], [2.004, 1.417, 6.011], [2.004, 7.084, 6.011], [6.011, 1.417, 6.011], [6.011, 7.084, 6.011], [4.007, 5.667, 6.011], [4.007, 0.0, 6.011], [0.0, 5.667, 6.011], [0.0, 0.0, 6.011], [4.01, 9.804, 7.914], [8.003, 9.855, 8.002], [6.126, 2.973, 7.884], [1.9, 3.16, 7.7], [4.008, 4.326, 8.066], [-0.006, 4.45, 8.142], [1.982, 8.472, 8.02], [6.043, 8.408, 8.076], [4.02, 11.388, 9.687], [7.881, 11.494, 9.747], [5.902, 1.481, 9.74], [3.979, 5.88, 9.924], [2.223, 7.531, 10.309], [1.964, 1.201, 10.488], [6.148, 7.018, 10.408], [4.481, 9.763, 11.644], [0.368, 6.804, 11.66], [7.474, 3.434, 11.708], [7.497, 10.444, 12.05], [3.608, 4.673, 12.132], [4.87, 1.63, 12.732], [2.934, 0.126, 12.871], [6.18, 5.356, 12.962], [6.152, 8.191, 12.971], [2.765, 8.436, 12.995], [0.575, 1.394, 13.054], [1.206, 4.526, 13.224], [5.725, 10.776, 14.023], [0.827, 9.96, 14.177], [3.226, 3.017, 14.24], [6.513, 2.738, 14.232], [3.672, 6.26, 14.251], [0.508, 6.987, 14.297], [4.688, 8.515, 15.015], [3.312, 10.325, 15.053], [6.091, 6.658, 15.12], [2.014, 0.897, 15.12], [7.513, 4.816, 15.161], [0.828, 2.882, 15.156], [7.526, 0.59, 16.001], [4.959, 4.394, 16.063], [7.157, 8.877, 16.071], [4.58, 1.292, 16.031], [1.953, 5.099, 16.132], [2.245, 8.153, 16.124], [4.566, 6.979, 17.206], [7.266, 3.191, 17.223], [1.857, 10.744, 17.209], [7.602, 6.311, 17.257], [2.283, 2.479, 17.238], [4.868, 10.052, 17.166], [7.394, 10.408, 18.159], [2.069, 6.63, 18.201], [4.756, 2.833, 18.141], [0.716, 8.523, 18.195], [3.428, 4.733, 18.173], [6.074, 0.948, 18.138], [6.238, 8.173, 19.152], [0.916, 4.395, 19.164], [3.585, 0.588, 19.153], [3.214, 8.87, 19.157], [5.906, 5.079, 19.153], [0.558, 1.295, 19.157], [5.913, 10.754, 20.275], [0.558, 6.98, 20.29], [3.216, 3.17, 20.23], [0.887, 10.047, 20.302], [3.577, 6.284, 20.247], [6.25, 2.484, 20.235]]}, "structure_relaxed_in_r2scan": {"lattice_angstrom": [[8.015, 0.0, 0.0], [0.0, 11.334, 0.0], [1.576, -5.415, 37.62]], "species": ["Ni", "Ni", "Ni", "Ni", "Ni", "Ni", "Ta", "Ta", "Ta", "Ta", "Ta", "Ta", "Ta", "Ta", "Ta", "Ta", "Ta", "Ta", "Ni", "Ni", "Ni", "Ni", "Ni", "Ni", "Se", "Se", "Zn", "Se", "Zn", "Se", "Se", "Se", "Se", "Se", "Se", "Zn", "Zn", "Zn", "Zn", "Zn", "Zn", "Zn", "Zn", "Se", "Se", "Se", "Se", "Se", "Se", "Se", "Se", "Zn", "Zn", "Zn", "Zn", "Se", "Se", "Se", "Se", "Zn", "Zn", "Zn", "Zn", "Se", "Se", "Se", "Se", "Zn", "Zn", "Zn", "Zn", "Se", "Se", "Se", "Se", "Zn", "Zn", "Zn", "Zn", "Se", "Se", "Se", "Se", "Zn", "Zn", "Zn", "Zn", "Se", "Se", "Se", "Se", "Zn", "Zn", "Zn", "Zn", "Se", "Se", "Se", "Se", "Zn", "Zn", "Zn", "Zn", "Se", "Se", "Zn", "Zn", "Se", "Se", "Zn", "Zn", "Zn", "Zn", "Se", "Zn", "Se", "Se", "Se", "Se", "Zn", "Se", "Se", "Se", "Se", "Ta", "Ta", "Ta", "Ta", "Ta", "Ta", "Ta", "Ta", "Ta", "Ta", "Ta", "Ta", "Ni", "Ni", "Ni", "Ni", "Ni", "Ni", "Ta", "Ta", "Ta", "Ta", "Ta", "Ta", "Ta", "Ta", "Ta", "Ta", "Ta", "Ta", "Ni", "Ni", "Ni", "Ni", "Ni", "Ni", "Ta", "Ta", "Ta", "Ta", "Ta", "Ta", "Ta", "Ta", "Ta", "Ta", "Ta", "Ta"], "cartesian_positions_angstrom": [[7.144, 8.266, -16.386], [3.16, 2.614, -16.36], [4.525, 0.73, -16.373], [0.486, 6.369, -16.351], [1.807, 4.487, -16.344], [5.824, 10.158, -16.343], [3.31, 9.813, -15.503], [3.031, 6.717, -15.441], [0.305, 10.558, -15.478], [5.667, 2.971, -15.349], [6.009, 6.028, -15.311], [0.624, 2.276, -15.298], [0.606, 7.946, -14.43], [3.046, 1.086, -14.383], [3.281, 4.078, -14.26], [5.668, 8.651, -14.291], [5.955, 0.346, -14.251], [0.355, 4.877, -14.182], [1.859, 10.169, -13.452], [3.27, 8.352, -13.427], [0.45, 0.644, -13.369], [4.422, 6.302, -13.215], [5.867, 4.465, -13.245], [7.054, 2.479, -13.246], [2.088, 6.378, -12.93], [7.56, 9.83, -12.723], [6.703, 6.741, -12.567], [4.092, 10.534, -12.64], [1.585, 2.642, -12.504], [4.106, 4.118, -11.793], [7.692, 4.236, -11.705], [6.015, 1.473, -10.214], [1.98, 1.481, -10.156], [6.038, 7.124, -10.082], [2.0, 7.186, -9.95], [4.033, 11.501, -9.932], [3.971, 5.791, -9.891], [7.97, 0.27, -9.674], [0.052, 5.829, -9.661], [5.981, 2.751, -8.102], [2.032, 2.828, -8.044], [6.011, 8.516, -8.041], [2.043, 8.501, -7.983], [4.017, 9.95, -8.057], [0.018, 9.907, -7.998], [4.027, 4.229, -7.992], [8.0, 4.165, -7.927], [6.011, 7.084, -6.011], [6.011, 1.417, -6.011], [2.004, 7.084, -6.011], [2.004, 1.417, -6.011], [0.0, 0.0, -6.011], [0.0, 5.667, -6.011], [4.007, 0.0, -6.011], [4.007, 5.667, -6.011], [0.0, 9.918, -4.007], [0.0, 4.25, -4.007], [4.007, 9.918, -4.007], [4.007, 4.25, -4.007], [2.004, 2.834, -4.007], [2.004, 8.501, -4.007], [6.011, 2.834, -4.007], [6.011, 8.501, -4.007], [2.004, 1.417, -2.004], [2.004, 7.084, -2.004], [6.011, 1.417, -2.004], [6.011, 7.084, -2.004], [4.007, 5.667, -2.004], [4.007, 0.0, -2.004], [0.0, 5.667, -2.004], [0.0, 0.0, -2.004], [4.007, 4.25, 0.0], [4.007, 9.918, 0.0], [0.0, 4.25, 0.0], [0.0, 9.918, 0.0], [6.011, 8.501, 0.0], [6.011, 2.834, 0.0], [2.004, 8.501, 0.0], [2.004, 2.834, 0.0], [6.011, 7.084, 2.004], [6.011, 1.417, 2.004], [2.004, 7.084, 2.004], [2.004, 1.417, 2.004], [0.0, 0.0, 2.004], [0.0, 5.667, 2.004], [4.007, 0.0, 2.004], [4.007, 5.667, 2.004], [0.0, 9.918, 4.007], [0.0, 4.25, 4.007], [4.007, 9.918, 4.007], [4.007, 4.25, 4.007], [2.004, 2.834, 4.007], [2.004, 8.501, 4.007], [6.011, 2.834, 4.007], [6.011, 8.501, 4.007], [2.004, 1.417, 6.011], [2.004, 7.084, 6.011], [6.011, 1.417, 6.011], [6.011, 7.084, 6.011], [4.007, 5.667, 6.011], [4.007, 0.0, 6.011], [0.0, 5.667, 6.011], [0.0, 0.0, 6.011], [4.023, 9.792, 7.899], [7.998, 9.854, 7.983], [6.124, 2.966, 7.905], [1.906, 3.127, 7.753], [4.013, 4.318, 8.05], [-0.007, 4.439, 8.123], [1.98, 8.484, 8.022], [6.055, 8.376, 8.125], [4.0, 11.357, 9.704], [7.89, 11.493, 9.75], [5.886, 1.454, 9.736], [3.979, 5.868, 9.929], [2.203, 7.499, 10.271], [1.966, 1.206, 10.459], [6.15, 7.023, 10.389], [4.432, 9.714, 11.652], [0.349, 6.898, 11.652], [7.491, 3.442, 11.685], [7.49, 10.489, 12.045], [3.637, 4.653, 12.095], [4.896, 1.633, 12.751], [2.958, 0.122, 12.888], [6.228, 5.365, 12.972], [6.108, 8.152, 13.012], [2.684, 8.379, 12.985], [0.665, 1.469, 13.044], [1.184, 4.587, 13.209], [5.716, 10.726, 14.019], [0.832, 10.029, 14.169], [3.215, 3.069, 14.208], [6.558, 2.766, 14.214], [3.716, 6.26, 14.222], [0.483, 7.038, 14.319], [4.676, 8.52, 15.068], [3.302, 10.322, 15.06], [6.08, 6.649, 15.166], [2.036, 0.931, 15.14], [7.526, 4.833, 15.171], [0.842, 2.912, 15.173], [7.533, 0.618, 16.003], [4.961, 4.383, 16.068], [7.142, 8.894, 16.049], [4.59, 1.283, 15.976], [1.986, 5.105, 16.134], [2.246, 8.162, 16.131], [4.57, 6.987, 17.25], [7.255, 3.183, 17.233], [1.836, 10.752, 17.214], [7.636, 6.323, 17.27], [2.319, 2.483, 17.24], [4.866, 10.085, 17.176], [7.392, 10.413, 18.17], [2.082, 6.642, 18.218], [4.76, 2.84, 18.147], [0.718, 8.536, 18.212], [3.44, 4.749, 18.205], [6.07, 0.96, 18.154], [6.257, 8.215, 19.162], [0.919, 4.405, 19.158], [3.597, 0.596, 19.154], [3.201, 8.899, 19.159], [5.913, 5.085, 19.143], [0.557, 1.29, 19.144], [5.894, 10.774, 20.307], [0.55, 6.979, 20.324], [3.207, 3.173, 20.255], [0.895, 10.072, 20.331], [3.618, 6.33, 20.277], [6.275, 2.496, 20.265]]}}], "notes_on_the_results": {"notes": ["in cell 1 the two interfaces together are rich in the semiconductor's anions, as the search could choose among a face's endings and add atoms; a real contact with fewer to draw on could have another barrier", "the chemical potentials given are in the middle of the range that the two crystals allow; the search could add or remove atoms at those, as if from a reservoir, and the interface energy includes what that gained; had the two crystals been their only source, with pure elements left over, the same cells would give about 1.6 J/m², or less if those elements reacted in turn", "the calculated gap is 0.2 to 0.4 eV narrower than the measured one"]}, "run_times": ["structure search with the learned potential PET-MAD (172 atoms): 966 s on 16 vCPUs (AMD EPYC).", "r²SCAN relaxation in our DFT code (172 atoms): 447 s on 16 vCPUs (AMD EPYC).", "r²SCAN single point in our DFT code (172 atoms): 298 s on 60 vCPUs (AMD EPYC)."]}